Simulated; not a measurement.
{"formula": "Sr4Al6WO16", "space_group": "I-43m", "property": "Seebeck coefficient against doping and temperature", "of": {"carriers": "electrons"}, "method": {"name": "Boltzmann equation at a constant relaxation time, on HSE06's bands with spin–orbit coupling, as our own script fitted them to its levels and r²SCAN's", "program": "The DFT code and BoltzTraP2 26.3.1"}, "notes": ["BoltzTraP2 interpolated the bands from 20 k-points that symmetry leaves distinct, and misses further points near the edges by about 2 meV.", "Each mass is that of one parabolic band with as many electrons and the same conductivity or Seebeck coefficient.", "While one sign of carrier conducts, the coefficient depends on how the relaxation time changes with energy, and not on its length. The second set of values has scattering in proportion to the density of states, which in doped crystals missed measurements by more, nearly always falling short, and sometimes had the wrong sign.", "The highest power factor is sought among the dopings of 10¹⁷ to 10²¹ per cm³ that give the coefficient the carriers' own sign, and leave the Fermi level within 0.5 eV of the gap.", "Doping only moves the Fermi level in the static crystal's bands, which is crude at 10²¹ per cm³. Phonon drag and polarons are left out, and whether the crystal can be so doped or so heated isn't calculated.", "The remaining notes are on the crystal's structure and ground state.", "In a wide-gap oxide of Ti, V, Nb, Ta, Mo or W, the gap in r²SCAN is typically 0 to 15% below the measured edge of absorption, by our tests."], "caution": "Some of these results are doubtful; see the notes after them.", "structure": {"cell": {"a": 9.533}, "sites": [["Sr", "8c", 0.2469, 0.2469, 0.2469], ["Al", "12d", 0.25, 0.5, 0], ["W", "2a", 0, 0, 0], ["O", "8c", 0.3927, 0.3927, 0.3927], ["O", "24g", 0.1583, 0.1583, 0.4965]], "relaxed_in": "r²SCAN", "starting_structure": "a calculated one from the Materials Project"}, "values": {"net_doping_per_cm3": [1e+18, 1e+19, 1e+20, 1e+21], "seebeck_coefficient_microvolt_per_K": {"300 K": [-418, -225, -75, null], "600 K": [-508, -312, -136, null], "900 K": [-561, -364, -178, -33]}, "seebeck_coefficient_with_scattering_by_density_of_states_microvolt_per_K": {"300 K": [-370, -182, -45, null], "600 K": [-458, -263, -95, null], "900 K": [-510, -313, -132, 14]}, "conductivity_over_relaxation_time_1e18_per_ohm_m_s": {"300 K": [0.05, 0.5, 4.7, null], "600 K": [0.048, 0.48, 4.6, null], "900 K": [0.045, 0.45, 4.4, 25]}, "fermi_level_above_the_conduction_band_bottom_eV": {"300 K": [-0.06, 0.01, 0.13, null], "600 K": [-0.18, -0.05, 0.12, null], "900 K": [-0.31, -0.13, 0.08, 0.46]}, "conductivity_mass_in_electron_masses": {"300 K": [0.57, 0.57, 0.6, null], "600 K": [0.59, 0.59, 0.62, null], "900 K": [0.62, 0.62, 0.65, 1.1]}, "seebeck_mass_in_electron_masses": {"300 K": [0.56, 0.55, 0.56, null], "600 K": [0.56, 0.56, 0.57, null], "900 K": [0.56, 0.56, 0.57, 0.37]}, "highest_power_factor_over_relaxation_time_1e10_W_per_m_K2_s": {"300 K": 3.0, "600 K": 8.5, "900 K": 14}, "doping_at_that_power_factor_per_cm3": {"300 K": 3e+19, "600 K": 1e+20, "900 K": 1e+20}, "seebeck_coefficient_at_that_power_factor_microvolt_per_K": {"300 K": -139, "600 K": -126, "900 K": -150}, "gap_of_these_bands_eV": 5.22}, "ground_state": {"method": "r²SCAN", "program": "dft", "energy_above_hull_meV_per_atom": 22, "magnetic_order": "none"}, "notes_on_the_results": {"notes": ["The bands are r²SCAN's, corrected by a fit to HSE06's own levels at 22 k-points. Near the edges the fit misses a point that is left out of it by about 1 meV, on average.", "The bands have a gap of 5.22 eV, against a gap of 4.16 eV in r²SCAN with spin–orbit coupling.", "Within 0.3 eV of their bottom, the conduction bands have minima at Γ (one valley).", "A null Seebeck coefficient at one doping is where the Fermi level would lie over 0.5 eV beyond the gap, which wasn't calculated."], "on_the_method": {"known_error": "In our only tests with gaps over 1 eV in r²SCAN, on three oxides and TiCoSb, whose gaps reach 2.2 eV, it fell short of all 14 measured coefficients, typically by a third."}}, "run_times": {"this_property": ["r²SCAN+SOC single point with band energies, 4 runs (27 atoms, 3×3×3 k-mesh): from 18 s (bands at 2 k-points) to 60 s (bands at 28 k-points) on 16 vCPUs (AMD EPYC), summing to 2.1 min.", "Gaussian-process model of a hybrid's correction to the bands, 3 runs: 2 s each on 4 vCPUs (AMD EPYC), summing to 6 s.", "HSE06+SOC single point with band energies, 2 runs (27 atoms, 2×2×2 k-mesh, light settings): 63 s (bands at 1 k-point) and 6.2 min (bands at 18 k-points) on 32 vCPUs (AMD EPYC).", "BoltzTraP2, band interpolation and Boltzmann transport (27 atoms, 34 bands, 20 irreducible k-points): 9 s on 4 vCPUs (AMD EPYC).", "BoltzTraP2, band interpolation and search for valleys (27 atoms, 34 bands, 20 irreducible k-points): 3 s on 4 vCPUs (AMD EPYC).", "Together these used 4.4 vCPU-hours."]}}